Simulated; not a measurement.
{"formula": "Fe2GaO4", "space_group": "C2/c", "property": "orbital make-up of the electronic states", "method": {"name": "r²SCAN+U (U = 2.5 eV on Fe), with Löwdin's projections of the states", "program": "our DFT code", "known_error": "In our tests on eleven compounds of Cr to Ni, VASP's U, which acts on other orbitals than our DFT code's, gave the d states 1 to 9 points more of the valence edge, in one made the lowest empty state another band's, and moved the d states' centre up by up to 0.4 eV and the anion's p down by up to 0.6 in the five where those were compared, while another choice of orbitals often changes a share by 10 to 60% of itself."}, "notes": ["Our DFT code projects the states on free atoms' orbitals, made orthogonal by Löwdin's method, and our own script averages over energy, so counts and shares are approximate.", "A shell's centre is the mean energy of the middle 80% of its filled states, over all its element's atoms, and its marks are the means around their 10% and 90% points. Its count includes its share of the bonds, so a formally empty shell has one too.", "What a shell has below the lowest energy that is counted, as in the 2s bands of N, O and F, is left out, so its count can be short.", "Energies are from the valence-band top, and states are counted down to −12 eV, or −17 for Ga 4s. A shell may have gaps between its marks, so its centre is a mean and needn't be a level. Weight in a distant band can pull a mark far out, and the centre too.", "The U lowers the filled states of the shell that it acts on and raises the empty ones, so these figures depend on its size.", "The shares of the highest filled and the lowest empty state are means over any states that are degenerate with them. Those within 0.3 eV can differ, since a flatter band nearby can outweigh that state.", "The rest of the states lies in shells that aren't named, such as most elements' outer s, or in no orbital, as between the atoms. Most metals' empty p shells aren't projected on, so their neighbours' counts and shares take in part of that weight.", "The remaining notes are on the crystal's structure and ground state.", "In our tests on oxides, the gap in r²SCAN with a U missed measured ones by 0.5 eV on average, and was about as often too wide as too narrow.", "r²SCAN+U can choose the wrong magnetic order, or give one to a crystal that really has none.", "With a U, an order of the d orbitals can distort a crystal far more than it really does."], "caution": "The crystal's structure or ground state is in some doubt; see the notes after the results.", "structure": {"cell": {"a": 8.363, "b": 8.454, "c": 5.87, "beta": 134.17}, "sites": [["Fe", "4a", 0, 0, 0], ["Fe", "4c", 0.25, 0.25, 0], ["Ga", "4e", 0, 0.3821, 0.25], ["O", "8f", 0.0007, 0.2532, 0.5115], ["O", "8f", 0.2478, 0.0099, 0.0019]], "relaxed_in": "r²SCAN+U (U = 2.5 eV on Fe)", "starting_structure": "a calculated one from the Open Quantum Materials Database"}, "values": {"filled_shells": {"Fe 3d": {"electrons_per_atom": 5.9, "centre_eV": -5.44, "lower_mark_eV": -8.4, "upper_mark_eV": -1.2}, "Ga 4s": {"electrons_per_atom": 0.5, "centre_eV": -7.67, "lower_mark_eV": -9.0, "upper_mark_eV": -4.4}, "Ga 4p": {"electrons_per_atom": 0.7, "centre_eV": -5.64, "lower_mark_eV": -7.7, "upper_mark_eV": -3.1}, "O 2p": {"electrons_per_atom": 5.1, "centre_eV": -4.55, "lower_mark_eV": -7.4, "upper_mark_eV": -2.2}}, "shares_within_0.3_eV_of_the_valence_band_top_percent": {"Fe 3d": 91, "O 2p": 7, "the rest": 1}, "shares_within_0.3_eV_of_the_conduction_band_bottom_percent": {"Fe 3d": 92, "O 2p": 6, "Ga 4s": 1, "the rest": 1}, "shares_of_the_highest_filled_state_percent": {"Fe 3d": 92, "O 2p": 7, "the rest": 1}, "shares_of_the_lowest_empty_state_percent": {"Fe 3d": 91, "O 2p": 5, "Ga 4s": 2, "Ga 4p": 1, "the rest": 2}}, "ground_state": {"method": "r²SCAN+U", "program": "our DFT code", "energy_above_hull_meV_per_atom": 15, "magnetic_order": "antiferromagnetic"}, "notes_on_the_results": {"notes": ["The remaining notes are on the crystal's structure and ground state.", "The crystal's structure is within 0.1 Å of space group Imma.", "The crystal's relaxation began in space group Fd-3m with 14 atoms in the primitive cell, and didn't keep that symmetry.", "The electrons with a U may settle in several states, and this is the lowest that a search found in this cell."]}, "run_times": {"this_property": ["Our DFT code, r²SCAN+U single point with density of states (28 atoms, 100 k-points, 700-point k-mesh for the density of states, spin-polarised): 3.6 min on 16 vCPUs (AMD EPYC)."]}}